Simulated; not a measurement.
{"formula": "Sc6Sn2Ge", "space_group": "P-62m", "property": "a calculation that gave no result", "of": {"calculation": "magnetocrystalline anisotropy", "settings": {"functional": "r2SCAN", "self-consistent": false}}, "method": {"name": "magnetocrystalline anisotropy, for the crystal as relaxed in r²SCAN", "program": "dft"}, "notes": ["The remaining notes are on the crystal's structure and ground state.", "r²SCAN can give a metal moments that are too large, or that the real one lacks, and can choose the wrong order."], "structure": {"cell": {"a": 7.658, "c": 4.045}, "sites": [["Sc", "3f", 0.2448, 0, 0], ["Sc", "3g", 0.597, 0, 0.5], ["Sn", "2c", "1/3", "2/3", 0], ["Ge", "1b", 0, 0, 0.5]], "relaxed_in": "r²SCAN", "starting_structure": "a calculated one from the Alexandria database"}, "ground_state": {"method": "r²SCAN", "program": "dft", "energy_above_hull_meV_per_atom": 10, "magnetic_order": "ferromagnetic"}, "notes_on_the_results": {"notes": ["The anisotropy is not settled, since the spins' response to spin–orbit coupling could not be solved."]}, "run_times": {"this_calculation": ["r²SCAN single point with force-theorem magnetic anisotropy, stopped by an error (9 atoms, 225 k-points, spin-polarised): 39 s on 16 vCPUs (AMD EPYC)."]}}